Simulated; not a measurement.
{"formula": "Sr3Al3Ge2SbO14", "space_group": "P321", "property": "piezoelectric response", "method": {"name": "r²SCAN, from the Berry phases and stresses of strained cells, the Born charges and the vibrations at Γ, at 0 K", "program": "dft", "known_error": "In our tests of r²SCAN on three crystals like wurtzite, d₃₃ was 2 to 20% from the measured one, and a soft crystal's coefficients, or those whose electrons' and atoms' parts largely cancel, can be much further off."}, "notes": ["The coefficients are the independent ones of one domain, in Voigt's notation, with x along a and y in the plane of a and b. e is for a held strain, and d for a free crystal.", "The values leave out spin–orbit coupling.", "The remaining notes are on the crystal's structure and ground state.", "The gap in r²SCAN is typically 20 to 30% too narrow, by our tests."], "structure": {"cell": {"a": 8.311, "c": 5.051}, "sites": [["Sr", "3e", 0.4259, 0, 0], ["Al", "3f", 0.7512, 0, 0.5], ["Ge", "2d", "1/3", "2/3", 0.4771], ["Sb", "1a", 0, 0, 0], ["O", "2d", "1/3", "2/3", 0.8167], ["O", "6g", 0.0969, 0.2194, 0.7633], ["O", "6g", 0.1586, 0.6998, 0.3339]], "relaxed_in": "r²SCAN", "starting_structure": "a calculated one from the Materials Cloud three-dimensional crystals database, as copied in the data set Massive Atomic Diversity"}, "values": {"largest_longitudinal_e_C_per_m2": 0.41, "largest_longitudinal_d_pC_per_N": 4.9, "largest_shear_d_pC_per_N": 9.8, "size_of_hydrostatic_d_pC_per_N": 0.0, "largest_longitudinal_g_mV_m_per_N": 55.4, "largest_thickness_coupling_k2_percent": 1.2, "largest_shear_thickness_coupling_k2_percent": 4.5, "largest_clamped_film_e31f_C_per_m2": 0.61, "largest_harvesting_figure_GPa": 4.3, "e_C_per_m2": {"e11": -0.41, "e14": 0.02}, "d_pC_per_N": {"d11": -4.9, "d14": -1.1}, "elastic_constants_GPa": {"C11": 161, "C12": 74.3, "C13": 78.2, "C33": 211, "C44": 60.3, "C14": -8.8}}, "ground_state": {"method": "r²SCAN", "program": "dft", "energy_above_hull_meV_per_atom": 0, "magnetic_order": "none"}, "notes_on_the_results": {"notes": ["The longitudinal e is largest in size along a, at −0.41 C/m². Of that, +0.12 comes from the electrons with the atoms held, and −0.53 from the atoms' shifts.", "A plate's most nearly longitudinal thickness vibration has a coupling k² of up to 1.2%, with the plate's normal along a. Along it, the static permittivity with the cell held is 9.5, and the stiffness against stretching is 161 GPa. A shear thickness vibration's k² is up to 4.5%, with the normal along (x, y, z) = (0.00, 1.00, 0.06). Its motion is along (x, y, z) = (1.00, 0.00, 0.00), with an e of 0.41 C/m² in size and a stiffness at zero field of 42.2 GPa. The static permittivity along that normal is 9.6.", "In a film that its substrate holds in the plane, the transverse coefficient e₃₁,f, which is the charge on its faces for a stretch in the plane, is up to 0.61 C/m² in size, with the film's normal along a. With that normal, e₃₁,f is +0.61 C/m² for a stretch along (x, y, z) = (0.00, 1.00, −0.01), against +0.20 for one across that. Of the +0.61, −0.17 comes from the electrons with the atoms held, and +0.78 from the atoms' shifts. The harvesting figure e₃₁,f²/ε is up to 4.3 GPa, with the normal along a, where the film's relative permittivity is 9.7.", "In size, the largest longitudinal d is 4.9 pC/N, along a. The largest voltage coefficient g of a plate with electrodes on its faces, which is d over the free crystal's permittivity, both along its normal, is 55.4 mV m/N, along a. The largest shear coefficient of any cut is 9.8 pC/N in size, with the field along (x, y, z) = (0.00, 1.00, 0.06), and the shear in a plane that contains the field. The crystal isn't polar, so an equal pressure on all sides gives no polarisation."]}, "run_times": {"this_property": ["r²SCAN DFPT Γ-point phonons, permittivity and Born charges with their ground state (23 atoms, 36 k-points, 6×6×6 k-mesh for the field's response in a reduced basis): 2.0 min on one H100 GPU.", "r²SCAN single point with Berry-phase polarisation, 5 runs (23 atoms, 45 k-points): 51 to 77 s each on 4 vCPUs (AMD EPYC), summing to 6.0 min.", "Together these used 24 vCPU-minutes and 2.0 min of an H100."]}}